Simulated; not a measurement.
{"material": "amorphous SiO₂/largely crystalline HfO₂ with an oxide layer of 75% Ta and 25% Li", "family": "dipole layers between amorphous silica and largely crystalline hafnia", "design": {"dopant": "Li", "codopant": "Ta", "share": 75}, "added_cations_1e14_per_cm2": {"Li": 1.81, "Ta": 5.44}, "method": "Learned potentials made this structure. NEP89 quenched the two films, and PET-MAD relaxed them, and then, with every mass set to 25 u, melted the middle of the stack at 5000 K, held it at 3200 K for 4.5 ps, cooled it to 1400 K in 9 ps and then to 100 K, and relaxed it. r²SCAN at 500 eV (PAW, Γ point, dipole correction) then relaxed it for up to 12 steps, towards 0.12 eV/Å. Atoms tagged 0 stayed where the potentials put them, and those tagged 2 moved as one body. The undoped stacks' and crystalline oxides' values were calculated beforehand in the DFT code, with the same PAW files. A threshold shift is the vacuum step of a blank, which is the same stack with a layer of HfO₂, less this stack's.", "check_against_measurements": "This method missed its check: for six elements, differences between mean shifts were 0.32 V off, where 0.25 was allowed and predicting no change gives 0.44. That supports a large change's direction, and not its size. The other quantities are unchecked. No measured shift was compared for Li.", "limits": "There is no silicon channel, gate metal or fixed charge, and the layer was put at the interface by hand. The potentials have no explicit long-range electrostatics. PET-MAD's energies favour large dipoles more than r²SCAN's do, so it probably exaggerates differences between layers. The slab's free faces can set its gap. The melt's height is fixed by an assumed volume for each oxide, which the added thickness mostly repeats.", "note": "This is one small glass. Its step scatters from glass to glass by 0.6 to 1.2 V, depending on the layer, so only the mean of many is a prediction. A state's shares are as the DFT code divides it among the atoms, and another division would give other shares.", "zero_of_the_shifts": "The blank only adds HfO₂ to HfO₂, which should shift nothing, yet its vacuum step lies 0.26 ± 0.05 V from that of the stack with no layer, for an unknown cause. So the zero of these shifts is unsure by about that much, and those from the blank were mostly more negative than the measured ones.", "threshold_shift_of_all_cells_V": {"mean": -0.517, "standard_error": 0.08, "cells": 126, "mean_from_the_stack_with_no_layer": -0.257}, "r2SCAN": {"vacuum_step_hafnia_less_silica_eV": -0.913, "slab_gap_eV": 3.741, "highest_filled_state_shares": {"O": 0.96, "Si": 0.0, "Hf": 0.04, "Ta": 0.0, "Li": 0.0}, "lowest_empty_state_shares": {"O": 0.33, "Si": 0.0, "Hf": 0.06, "Ta": 0.61, "Li": 0.0}, "threshold_shift_V": -0.316, "largest_force_left_eV_per_angstrom": 0.058, "dopants": {"Li": {"effective_coordination_number": 3.54, "oxygen_bond_angstrom": 2.002, "share_of_its_oxygens_on_Si": 0.38, "share_of_its_oxygens_on_Hf": 0.62}, "Ta": {"effective_coordination_number": 4.59, "oxygen_bond_angstrom": 1.913, "share_of_its_oxygens_on_Si": 0.12, "share_of_its_oxygens_on_Hf": 0.67}}, "Si_O_Si_bridges": 46, "oxygens_on_one_Si": 4, "O_O_bonds": 0}, "structure_from_the_learned_potentials": {"cell_angstrom": [10.5, 10.5, 29.0], "elements": "O Si O O Si Si O O O O O Si O Si O Si O O Si O O O O Si Si O Si O Si O Si O O O Si Si O O Si O O O Si O Si O Si Si Si O O O Si Si O O O Si O O O O O O O Si O O O O O O O O O Hf Hf O O O O O O O O Hf O O O O O O O Hf O O O O O O Hf Hf O O O O Hf O Hf Hf O O O Hf Hf O O O O Hf O O O Hf O Hf O O O Hf Hf Hf O Hf O Hf O Hf Hf Hf Hf O O Hf O O Ta Li O O Ta Ta O O O O O Ta O O O Ta O O Li Ta O O", "tags": "100000110010011000101101101111001010101110010001001100001110001000001010212211122222122112221212211112211111122111121221112122222222221111221111111111111111111111111111", "positions_angstrom": [[8.411, 9.385, 9.577], [5.124, 1.172, 6.168], [5.323, 3.706, 8.506], [8.865, 1.651, 5.871], [7.66, 2.62, 6.39], [10.136, 1.412, 6.841], [4.58, 9.531, 17.64], [5.957, 1.931, 10.275], [8.237, 4.099, 6.137], [4.528, 6.225, 8.512], [0.367, 8.272, 12.25], [8.641, 9.618, 7.998], [7.549, 8.554, 5.146], [4.674, 1.37, 11.13], [3.516, 2.414, 11.469], [0.167, 6.698, 8.532], [8.772, 8.165, 7.296], [3.753, 8.69, 8.973], [2.899, 9.991, 9.38], [9.89, 0.076, 7.719], [9.305, 4.12, 10.223], [4.013, 0.239, 10.258], [0.75, 8.021, 7.736], [9.916, 7.172, 11.539], [1.105, 9.697, 11.97], [2.434, 0.303, 8.031], [7.404, 8.524, 10.528], [8.328, 7.542, 11.442], [2.555, 3.646, 11.004], [3.332, 4.5, 9.908], [5.025, 7.752, 8.556], [9.002, 6.321, 5.327], [5.35, 0.927, 12.543], [10.246, 2.674, 7.869], [9.493, 1.488, 11.813], [6.013, 2.256, 8.703], [7.739, 4.51, 12.619], [3.163, 4.462, 7.108], [10.238, 2.923, 9.534], [2.484, 4.489, 12.374], [6.666, 9.493, 11.563], [3.552, 1.296, 5.788], [1.809, 5.321, 6.806], [2.302, 10.012, 13.053], [9.44, 5.14, 6.356], [1.423, 5.681, 8.359], [2.34, 0.419, 6.422], [9.192, 4.341, 11.886], [8.935, 7.883, 5.687], [7.305, 10.165, 7.273], [1.666, 9.736, 10.429], [10.494, 0.334, 12.296], [4.047, 4.688, 8.5], [1.264, 8.144, 6.186], [5.156, 1.198, 7.806], [0.493, 4.634, 6.086], [6.254, 7.837, 9.628], [6.814, 0.142, 12.669], [9.624, 1.569, 10.192], [9.471, 5.82, 7.833], [0.996, 1.225, 6.016], [10.416, 8.448, 5.283], [10.025, 5.71, 12.226], [2.024, 6.709, 5.94], [6.22, 2.295, 5.678], [6.49, 9.203, 6.225], [7.465, 2.416, 7.994], [5.609, 8.139, 7.08], [10.416, 7.104, 10.02], [2.268, 9.375, 5.899], [1.225, 3.119, 10.211], [5.518, 10.246, 5.49], [4.313, 5.028, 23.804], [5.899, 8.683, 20.083], [6.798, 10.277, 22.036], [8.272, 3.277, 23.423], [10.094, 6.653, 19.131], [8.08, 0.087, 19.14], [8.786, 1.963, 16.126], [1.548, 3.274, 22.038], [4.315, 8.526, 23.801], [6.795, 3.278, 22.041], [9.52, 3.286, 21.836], [4.316, 1.527, 23.801], [10.352, 4.905, 20.14], [5.683, 5.028, 22.331], [4.273, 10.279, 21.844], [6.14, 1.4, 17.14], [6.565, 7.31, 17.668], [1.548, 6.774, 22.04], [1.873, 1.522, 23.851], [9.568, 1.529, 23.79], [8.108, 6.164, 19.666], [0.434, 5.024, 22.323], [3.509, 4.343, 15.828], [7.127, 8.528, 23.852], [1.872, 5.022, 23.853], [6.538, 2.056, 14.684], [2.542, 8.95, 19.322], [6.908, 4.298, 16.193], [8.828, 3.755, 16.929], [0.437, 8.523, 22.32], [4.269, 6.779, 21.845], [3.153, 1.451, 18.732], [4.047, 6.93, 16.474], [9.421, 8.462, 18.089], [7.213, 5.306, 14.507], [2.312, 9.826, 16.13], [6.174, 10.479, 18.821], [0.438, 1.523, 22.32], [7.128, 1.526, 23.851], [5.597, 1.523, 20.054], [6.889, 9.543, 16.776], [9.939, 10.183, 19.55], [3.193, 5.396, 17.629], [1.873, 8.525, 23.851], [0.843, 0.388, 18.146], [6.797, 6.777, 22.041], [1.55, 10.275, 22.034], [1.23, 2.462, 18.758], [0.181, 1.577, 20.215], [9.076, 9.974, 15.826], [9.566, 5.03, 23.797], [4.489, 3.175, 19.621], [9.568, 8.526, 23.792], [8.274, 6.775, 23.424], [4.268, 3.282, 21.846], [9.52, 6.778, 21.835], [7.126, 5.027, 23.854], [3.018, 3.273, 23.43], [8.274, 10.276, 23.421], [5.685, 1.526, 22.329], [9.523, 10.278, 21.835], [3.02, 10.273, 23.427], [0.124, 8.406, 20.217], [5.193, 3.077, 15.912], [2.602, 3.93, 19.188], [8.294, 4.268, 20.315], [3.02, 6.773, 23.43], [5.686, 8.528, 22.329], [0.206, 5.936, 15.865], [4.842, 3.827, 17.839], [5.994, 4.725, 20.236], [6.113, 6.783, 19.489], [1.315, 6.246, 17.717], [4.161, 6.721, 13.543], [8.553, 8.357, 16.434], [3.186, 7.43, 20.264], [8.226, 3.236, 18.768], [9.862, 2.949, 12.45], [2.718, 10.167, 18.066], [3.393, 5.208, 13.945], [9.168, 4.813, 15.065], [1.769, 5.828, 14.715], [7.18, 10.128, 14.116], [9.817, 7.546, 15.282], [7.945, 1.231, 12.216], [3.273, 10.39, 14.662], [9.289, 5.831, 17.427], [3.784, 1.584, 15.124], [6.928, 7.246, 15.208], [5.409, 8.108, 16.276], [5.364, 4.339, 14.116], [4.74, 9.293, 14.849], [6.515, 2.937, 12.995], [7.43, 0.76, 15.748], [4.19, 6.343, 19.047], [0.339, 3.452, 17.331]]}, "structure_after_r2SCAN": {"cell_angstrom": [10.5, 10.5, 29.0], "elements": "O Si O O Si Si O O O O O Si O Si O Si O O Si O O O O Si Si O Si O Si O Si O O O Si Si O O Si O O O Si O Si O Si Si Si O O O Si Si O O O Si O O O O O O O Si O O O O O O O O O Hf Hf O O O O O O O O Hf O O O O O O O Hf O O O O O O Hf Hf O O O O Hf O Hf Hf O O O Hf Hf O O O O Hf O O O Hf O Hf O O O Hf Hf Hf O Hf O Hf O Hf Hf Hf Hf O O Hf O O Ta Li O O Ta Ta O O O O O Ta O O O Ta O O Li Ta O O", "tags": "100000110010011000101101101111001010101110010001001100001110001000001010212211122222122112221212211112211111122111121221112122222222221111221111111111111111111111111111", "positions_angstrom": [[8.415, 9.37, 9.575], [5.124, 1.172, 6.168], [5.323, 3.706, 8.506], [8.865, 1.651, 5.871], [7.66, 2.62, 6.39], [10.136, 1.412, 6.841], [4.365, 9.331, 17.466], [5.919, 1.901, 10.265], [8.237, 4.099, 6.137], [4.528, 6.225, 8.512], [0.318, 8.213, 12.226], [8.641, 9.618, 7.998], [7.549, 8.554, 5.146], [4.614, 1.36, 11.101], [3.507, 2.447, 11.455], [0.167, 6.698, 8.532], [8.772, 8.165, 7.296], [3.753, 8.69, 8.973], [2.847, 9.955, 9.362], [9.89, 0.076, 7.719], [9.28, 4.103, 10.188], [3.896, 0.252, 10.26], [0.75, 8.021, 7.736], [9.85, 7.12, 11.534], [1.02, 9.636, 11.876], [2.434, 0.303, 8.031], [7.384, 8.506, 10.495], [8.278, 7.535, 11.441], [2.502, 3.624, 10.961], [3.29, 4.484, 9.879], [5.025, 7.752, 8.556], [9.002, 6.321, 5.327], [5.274, 0.878, 12.497], [10.246, 2.674, 7.869], [9.411, 1.437, 11.766], [6.013, 2.256, 8.703], [7.616, 4.413, 12.491], [3.163, 4.462, 7.108], [10.2, 2.896, 9.52], [2.336, 4.466, 12.315], [6.566, 9.479, 11.456], [3.552, 1.296, 5.788], [1.809, 5.321, 6.806], [2.247, 9.955, 12.894], [9.44, 5.14, 6.356], [1.423, 5.681, 8.359], [2.34, 0.419, 6.422], [9.107, 4.285, 11.845], [8.935, 7.883, 5.687], [7.305, 10.165, 7.273], [1.569, 9.657, 10.335], [10.412, 0.269, 12.21], [4.047, 4.688, 8.5], [1.264, 8.144, 6.186], [5.156, 1.198, 7.806], [0.493, 4.634, 6.086], [6.274, 7.788, 9.586], [6.722, 0.081, 12.604], [9.541, 1.551, 10.149], [9.471, 5.82, 7.833], [0.996, 1.225, 6.016], [10.416, 8.448, 5.283], [9.919, 5.659, 12.226], [2.024, 6.709, 5.94], [6.22, 2.295, 5.678], [6.49, 9.203, 6.225], [7.465, 2.416, 7.994], [5.609, 8.139, 7.08], [10.364, 7.054, 10.02], [2.268, 9.375, 5.899], [1.195, 3.047, 10.18], [5.518, 10.246, 5.49], [4.039, 4.793, 23.62], [5.656, 8.45, 19.911], [6.524, 10.042, 21.853], [7.998, 3.043, 23.24], [9.857, 6.44, 18.98], [7.849, -0.134, 18.979], [8.651, 1.777, 16.034], [1.274, 3.039, 21.854], [4.041, 8.291, 23.617], [6.521, 3.044, 21.857], [9.246, 3.051, 21.652], [4.042, 1.292, 23.618], [10.1, 4.684, 19.973], [5.409, 4.793, 22.147], [3.999, 10.044, 21.66], [5.959, 1.212, 17.01], [6.332, 7.109, 17.518], [1.274, 6.539, 21.856], [1.599, 1.287, 23.668], [9.294, 1.295, 23.606], [7.865, 5.938, 19.475], [0.16, 4.79, 22.139], [3.343, 4.14, 15.675], [6.853, 8.294, 23.668], [1.598, 4.787, 23.669], [6.437, 1.93, 14.573], [2.304, 8.719, 19.124], [6.748, 4.149, 16.074], [8.646, 3.58, 16.786], [0.163, 8.288, 22.137], [3.995, 6.545, 21.662], [2.922, 1.235, 18.552], [3.873, 6.708, 16.307], [9.193, 8.248, 17.934], [7.06, 5.157, 14.392], [2.126, 9.621, 15.946], [5.945, 10.239, 18.682], [0.164, 1.289, 22.136], [6.854, 1.292, 23.667], [5.351, 1.288, 19.883], [6.698, 9.347, 16.63], [9.707, 9.96, 19.374], [2.955, 5.182, 17.463], [1.599, 8.291, 23.668], [0.614, 0.168, 17.959], [6.523, 6.542, 21.858], [1.276, 10.04, 21.851], [0.999, 2.241, 18.574], [-0.059, 1.349, 20.03], [8.915, 9.81, 15.722], [9.292, 4.795, 23.613], [4.247, 2.943, 19.448], [9.294, 8.291, 23.608], [8.0, 6.541, 23.241], [3.994, 3.048, 21.662], [9.246, 6.544, 21.652], [6.852, 4.792, 23.67], [2.744, 3.038, 23.246], [8.0, 10.041, 23.238], [5.411, 1.292, 22.146], [9.25, 10.043, 21.652], [2.746, 10.039, 23.244], [-0.107, 8.185, 20.045], [5.035, 2.906, 15.786], [2.372, 3.704, 19.002], [8.035, 4.05, 20.152], [2.746, 6.538, 23.246], [5.412, 8.293, 22.146], [0.018, 5.765, 15.709], [4.642, 3.621, 17.69], [5.752, 4.494, 20.061], [5.879, 6.55, 19.319], [1.098, 6.06, 17.583], [4.082, 6.636, 13.446], [8.36, 8.188, 16.26], [2.927, 7.186, 20.067], [8.028, 3.029, 18.61], [9.779, 2.893, 12.409], [2.478, 9.95, 17.886], [3.28, 5.143, 13.872], [9.012, 4.614, 14.912], [1.674, 5.778, 14.677], [7.057, 9.979, 14.019], [9.623, 7.362, 15.108], [7.873, 1.159, 12.179], [3.151, 10.234, 14.544], [9.094, 5.641, 17.256], [3.667, 1.41, 15.049], [6.773, 7.084, 15.063], [5.208, 7.918, 16.124], [5.22, 4.214, 13.991], [4.613, 9.137, 14.692], [6.4, 2.832, 12.878], [7.272, 0.606, 15.656], [3.954, 6.11, 18.875], [0.173, 3.284, 17.154]]}, "run_times": ["melt and quench of 2 cells with the learned potential PET-MAD, 64 runs (168 atoms): 2,199 to 11,601 s each on 4 vCPUs (AMD EPYC, Intel Xeon).", "r²SCAN relaxation, 127 runs (168 atoms): 124 to 690 s each on 16 vCPUs (AMD EPYC, Intel Xeon).", "HSE06 single point, 4 runs (168 atoms): 436 to 1,161 s each on 16 vCPUs (AMD EPYC, Intel Xeon)."]}